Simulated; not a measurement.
{"property": "XPS core-level shifts at a defect", "host": "monoclinic HfO₂", "formula": "HfO2", "space_group": "P2_1/c", "defect": "Sc on a site of Hf next to a vacancy of O", "symbol": "Sc_Hf–v_O(-1)", "charge": -1, "series": ["Core-level shifts of Sc in monoclinic HfO₂", "Core-level shifts of the host's atoms around a guest on a site of Hf next to a vacancy of O in monoclinic HfO₂"], "method": "Every value is calculated by DFT, and not measured, in the plane-wave PAW program VASP 6.6.1. The cell has 144 sites, on a lattice from r²SCAN in our DFT code, with one mean-value k-point, a cutoff of 410 eV and the PAW files Hf_sv_GW, O and Sc_sv. The start is the lowest state of this charge in an earlier search of many sites, shapes and spins, in r²SCAN and HSE06. Its relaxation is in the meta-GGA r²SCAN, as a closed shell. That state's bonds, charges and core levels are used to choose at most three atoms, within 5.5 Å of the defect. On that structure, r²SCAN, the screened hybrid HSE06 and the GGA PBEsol give each one's binding energy as the difference of two total energies (ΔSCF), without and with a whole core hole. Its electron leaves the cell, the valence electrons relax, and the atoms and the other core electrons are held. The hole has no spin, and there is no spin–orbit coupling. Such an energy holds a constant of the PAW file, so only its shift is given, from a reference in the same supercell. Our own code aligns each cell with the perfect one by its far atoms' core levels, and takes out the potential of a charged defect's images, as Kumagai and Oba's point charges (Phys. Rev. B 89, 195205) in the crystal's calculated static permittivity. Bader charges are from critic2, with the smooth valence density summed in the whole density's basins, so they can differ from all-electron ones. The warm-ups start from neutral atoms' density, which in a charged cell draws a harmless warning from VASP's mixer (BRMIX).", "definitions": "A positive shift is to a higher binding energy. It's that between two peaks of one sample, with one Fermi level, in the limit of few defects. A defect that moves the Fermi level also moves all the peaks together, which isn't counted. A charged defect's own potential is counted, with no screening by free carriers or by a nearby defect of the other sign. The initial-state part is from the Kohn–Sham core level in the ground state, and the screening part is the rest, which is negative where the electrons screen the hole better than at the reference. The final state is the one that an SCF with a closed shell reached, and there are no satellites, widths or intensities. Few atoms lie beside a dilute defect, so a shift doesn't show that its peak could be seen. A small v is a vacancy.", "lab_check": "This method missed its lab check, whose mark was a mean miss of 25%. On 36 shifts of a host's atom with one or two known bonds changed, r²SCAN's mean miss was 0.63 eV, or 56% of the measured shifts' mean size (59% in HSE06 and 52% in PBEsol). Of the 34 that were measured at 0.3 eV or more, it gave 33 the right sign and 1 almost no shift, but it gave the smaller shift of Si–H in silicon the wrong sign. All are lines of O, C, Si, Ge or As, so no metal's line was checked, and none was measured at a lone defect in a bulk crystal. They are of the same bond at a surface, at an interface or in a film, where its strain, screening and charge differ. Our shift was too large in 13 of the 14 where our defect was charged (mostly O–H), and too small in 15 of the 22 where it was neutral. On 6 shifts between two forms of a guest, mostly in heavily doped or implanted samples, r²SCAN's mean miss was 2.55 eV (89%), with every sign right. Most of that miss is from two shifts in SiO₂ between forms of opposite charge, which it made about 2.5 times too large.", "known_error": "In our tests in r²SCAN, a cell about twice as large moved 35 shifts at 16 charged defects by a mean 0.02 eV (1.5% of their mean size) and at most 0.08, and 12 shifts at 6 neutral ones by a mean 0.04 eV (6%) and at most 0.15, at a deep defect in silicon. A cutoff of 600 eV with harder PAW files for the light elements moved 20 shifts by a mean 0.01 eV (0.7%). Like atoms' core levels in the perfect cells differ by up to 0.04 eV, and mostly by under 0.01, so a shift of under 0.1 eV means little. Searching 61 defects again, with three times the random moves, found a lower state at 7 of their 183 stable charges (4%).", "notes": ["Any electrons in the empty site are counted in its neighbours' Bader charges, and can be shared out unevenly among like atoms, so only their sum is reliable.", "In our tests on a few gas molecules, this PAW file for Hf, with its frozen core, made Hf 4f shifts from the HfO₂ molecule's line about 0.3 eV (19%) larger than all-electron ΔSCF's in PySCF."], "lines": [{"line": "Sc 2p", "atom": "Sc1", "which": "the defect's own Sc", "neighbours_in_r²SCAN": "6 O at 2.06 to 2.31 Å", "Bader_charge_in_r²SCAN_e": 2.03, "against": "the line of Sc_Hf(-1) in the same crystal", "shift_eV": {"r²SCAN": -0.79, "HSE06": -0.89, "PBEsol": -0.72}, "agreement_between_methods": "The three methods agree on the sign. They span 0.17 eV, or 21% of their mean size.", "parts_in_r²SCAN_eV": {"initial_state": -0.21, "screening": -0.58}, "alignment_and_images_included_in_r²SCAN_eV": -0.04, "reference_sites_in_r²SCAN": [{"neighbours": "7 O at 2.06 to 2.32 Å", "Bader_charge_e": 2.11}]}, {"line": "O 1s", "atom": "O2", "which": "the O whose bonds the defect changes most, or one of several such, which is on or near a site of its own, 2.1 Å from the nearest part of the defect", "neighbours_in_r²SCAN": "2 Hf at 2.02 to 2.10 Å and 1 Sc at 2.06 Å", "Bader_charge_in_r²SCAN_e": -1.29, "against": "the line of O on the same kind of site in the perfect crystal", "shift_eV": {"r²SCAN": -0.58, "HSE06": -0.59, "PBEsol": -0.56}, "shift_from_the_mean_line_of_all_its_sites_eV": {"r²SCAN": -0.83, "HSE06": -0.85, "PBEsol": -0.8}, "agreement_between_methods": "The three methods agree on the sign. They span 0.03 eV, or 5% of their mean size.", "parts_in_r²SCAN_eV": {"initial_state": -0.5, "screening": -0.08}, "alignment_and_images_included_in_r²SCAN_eV": -0.28, "reference_sites_in_r²SCAN": [{"share": 0.5, "neighbours": "4 Hf at 2.14 to 2.25 Å", "Bader_charge_e": -1.35, "shift_from_the_mean_eV": 0.24}, {"is_this_atom's": true, "share": 0.5, "neighbours": "3 Hf at 2.04 to 2.14 Å", "Bader_charge_e": -1.29, "shift_from_the_mean_eV": -0.24}]}, {"line": "Hf 4f", "atom": "Hf5", "which": "the Hf whose bonds the defect changes most, or one of several such, which is on or near a site of its own, 2.1 Å from the nearest part of the defect", "neighbours_in_r²SCAN": "6 O at 2.05 to 2.21 Å", "Bader_charge_in_r²SCAN_e": 2.05, "against": "the line of Hf in the perfect crystal", "shift_eV": {"r²SCAN": -0.95, "HSE06": -0.98, "PBEsol": -0.83}, "agreement_between_methods": "The three methods agree on the sign. They span 0.15 eV, or 16% of their mean size.", "parts_in_r²SCAN_eV": {"initial_state": -0.52, "screening": -0.43}, "alignment_and_images_included_in_r²SCAN_eV": -0.28, "reference_sites_in_r²SCAN": [{"neighbours": "7 O at 2.04 to 2.25 Å", "Bader_charge_e": 2.65}]}], "structure_in_r²SCAN": {"shape": "One Sc lies on a 7-fold site of Hf, with 6 O at 2.06 to 2.31 Å. A 4-fold site of O is empty, 2.25 Å from the Sc. The empty site of O is of kind 1 of 2, which has 4 Hf at 2.14 to 2.25 Å in the perfect crystal.", "largest_force_eV_per_Å": 0.03, "triplet_above_the_closed_shell_at_this_structure_and_k_point_eV": 1.47, "nearest_and_most_shifted_atoms": {"columns": "atom, x, y and z (Å from the defect's middle), Bader charge (e), and initial-state shift (eV; Hf 4f, O 1s and Sc 2p) from its own site in the perfect crystal, or for one of the defect's own atoms from its reference", "rows": ["Sc1 0.552 0.777 -0.600 +2.03 -0.21", "O2 1.708 2.310 -1.335 -1.29 -0.50", "O3 2.265 -0.335 -0.303 -1.30 -0.45", "Hf4 0.069 -2.248 1.999 +2.32 -0.33", "Hf5 -2.096 0.330 1.568 +2.05 -0.52", "O6 1.285 1.438 1.319 -1.30 -0.41", "O7 -0.146 -0.724 -1.987 -1.37 -0.39", "O8 -1.069 1.877 0.404 -1.37 -0.43", "Hf9 -1.684 -1.799 -1.014 +2.39 -0.56", "O10 -0.641 1.845 -2.266 -1.35 -0.43", "O11 -2.857 -0.307 -0.314 -1.31 -0.12", "O12 -1.016 -3.249 0.380 -1.37 +0.00", "O13 -0.974 -0.693 3.177 -1.37 -0.04", "O14 1.796 -1.169 2.287 -1.30 -0.21", "O15 -3.308 -1.159 2.302 -1.30 -0.20", "Hf16 2.966 0.338 1.555 +2.64 -0.30"]}, "references": {"Sc_Hf(-1)": "One Sc lies on a 7-fold site of Hf, with 7 O at 2.06 to 2.32 Å."}, "primitive_cell_Å": ["5.1136 0.0000 -0.0068", "0.0000 5.1816 0.0000", "-0.8647 0.0000 5.2237"], "supercell_matrix": [[-1, 2, -1], [1, 2, 1], [2, -1, -1]], "nearest_image_Å": 12.4}, "run_times": ["r²SCAN relaxation in VASP, with core levels and a triplet's single point, 2 runs (143 to 144 atoms): 692 to 1,042 s each on 16 vCPUs (Intel Xeon).", "r²SCAN relaxation of the perfect cell in VASP, with core levels and Bader charges (144 atoms): 341 s on 16 vCPUs (AMD EPYC).", "r²SCAN single point in VASP, and its Bader charges in critic2, 3 runs (143 to 144 atoms): 252 to 341 s each on 16 vCPUs (AMD EPYC, Intel Xeon).", "r²SCAN single points without a core hole and with each, in VASP, from a semilocal warm-up, 4 runs (143 to 144 atoms): 580 to 1,918 s each on 16 vCPUs (AMD EPYC).", "HSE06 single point without a core hole, in VASP, from a semilocal warm-up, 3 runs (143 to 144 atoms): 1,096 to 1,788 s each on 16 vCPUs (AMD EPYC, Intel Xeon).", "HSE06 single point with a core hole, in VASP, from a semilocal warm-up, 7 runs (143 to 144 atoms): 1,164 to 2,076 s each on 16 vCPUs (AMD EPYC, Intel Xeon).", "PBEsol single points without a core hole and with each, in VASP, from a semilocal warm-up, 4 runs (143 to 144 atoms): 370 to 824 s each on 16 vCPUs (AMD EPYC).", "PBEsol single point without a core hole, in VASP, from a semilocal warm-up (144 atoms): 222 s on 16 vCPUs (AMD EPYC)."]}